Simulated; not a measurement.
{"material": "amorphous SiO₂/largely crystalline HfO₂ with an oxide layer of 75% U and 25% Be", "family": "dipole layers between amorphous silica and largely crystalline hafnia", "design": {"dopant": "Be", "codopant": "U", "share": 75}, "added_cations_1e14_per_cm2": {"Be": 1.81, "U": 5.44}, "method": "Learned potentials made this structure. NEP89 quenched the two films, and PET-MAD relaxed them, and then, with every mass set to 25 u, melted the middle of the stack at 5000 K, held it at 3200 K for 4.5 ps, cooled it to 1400 K in 9 ps and then to 100 K, and relaxed it. r²SCAN at 500 eV (PAW, Γ point, dipole correction) then relaxed it for up to 12 steps, towards 0.12 eV/Å. Atoms tagged 0 stayed where the potentials put them, and those tagged 2 moved as one body. The undoped stacks' and crystalline oxides' values were calculated beforehand in the DFT code, with the same PAW files. A threshold shift is the vacuum step of a blank, which is the same stack with a layer of HfO₂, less this stack's.", "check_against_measurements": "This method missed its check: for six elements, differences between mean shifts were 0.32 V off, where 0.25 was allowed and predicting no change gives 0.44. That supports a large change's direction, and not its size. The other quantities are unchecked. No measured shift was compared for Be. No measured shift was compared for U.", "limits": "There is no silicon channel, gate metal or fixed charge, and the layer was put at the interface by hand. The potentials have no explicit long-range electrostatics. PET-MAD's energies favour large dipoles more than r²SCAN's do, so it probably exaggerates differences between layers. The slab's free faces can set its gap. The melt's height is fixed by an assumed volume for each oxide, which the added thickness mostly repeats.", "note": "This is one small glass. Its step scatters from glass to glass by 0.6 to 1.2 V, depending on the layer, so only the mean of many is a prediction. A state's shares are as the DFT code divides it among the atoms, and another division would give other shares.", "zero_of_the_shifts": "The blank only adds HfO₂ to HfO₂, which should shift nothing, yet its vacuum step lies 0.26 ± 0.05 V from that of the stack with no layer, for an unknown cause. So the zero of these shifts is unsure by about that much, and those from the blank were mostly more negative than the measured ones. This layer's mean shift is negative from the blank and positive from the stack with no layer, so the calculation doesn't show which way it moves a threshold.", "threshold_shift_of_all_cells_V": {"mean": -0.044, "standard_error": 0.062, "cells": 123, "mean_from_the_stack_with_no_layer": 0.228}, "r2SCAN": {"vacuum_step_hafnia_less_silica_eV": -3.088, "slab_gap_eV": 0.625, "highest_filled_state_shares": {"O": 0.94, "Si": 0.03, "Hf": 0.0, "Be": 0.02, "U": 0.01}, "lowest_empty_state_shares": {"O": 0.11, "Si": 0.0, "Hf": 0.01, "Be": 0.0, "U": 0.89}, "threshold_shift_V": 1.471, "largest_force_left_eV_per_angstrom": 0.077, "dopants": {"Be": {"effective_coordination_number": 2.73, "oxygen_bond_angstrom": 1.524, "share_of_its_oxygens_on_Si": 0.83, "share_of_its_oxygens_on_Hf": 0.0}, "U": {"effective_coordination_number": 4.76, "oxygen_bond_angstrom": 2.034, "share_of_its_oxygens_on_Si": 0.16, "share_of_its_oxygens_on_Hf": 0.68}}, "Si_O_Si_bridges": 41, "oxygens_on_one_Si": 14, "O_O_bonds": 0}, "structure_from_the_learned_potentials": {"cell_angstrom": [10.5, 10.5, 30.0], "elements": "O O O O Si O Si O O O O O Si O O Si Si Si O Si Si O O O Si O Si O O Si O O O Si O O O O O Si Si O O Si O O O O O Si Si O O O O O O Si Si O Si O O O Si Si O O Si O O Si O O Hf Hf O O O O O O O O O Hf Hf O Hf O Hf Hf Hf Hf O O Hf O Hf O O O O O O O O Hf Hf O Hf Hf Hf O O O Hf O O O O O O Hf O Hf O O O O O O Hf Hf O O O Hf O O O O Hf Hf Be O O O O U O O O O O O O U O O Be O O O U U O O U O O U", "tags": "1011000011011110101110010000111011011111000100010111010000001110010100101121121211222112121112222122121112122222112222212112111112122121111222121111111111111111111111111111", "positions_angstrom": [[4.225, 8.585, 9.911], [8.443, 6.073, 7.951], [10.062, 1.93, 17.167], [5.01, 9.976, 12.024], [9.724, 2.888, 8.433], [2.887, 0.908, 8.137], [4.263, 3.494, 7.105], [10.034, 6.24, 5.941], [0.712, 8.916, 10.321], [7.773, 5.974, 12.708], [4.219, 4.968, 6.438], [10.019, 6.581, 10.312], [3.608, 1.737, 9.341], [7.966, 0.298, 17.374], [10.173, 6.729, 14.978], [7.697, 0.242, 5.962], [1.155, 9.64, 15.817], [8.454, 5.959, 6.318], [8.581, 3.525, 11.944], [2.2, 2.965, 11.837], [7.455, 4.691, 11.72], [3.634, 6.554, 8.3], [2.22, 6.694, 6.135], [0.707, 3.484, 11.426], [1.938, 1.7, 7.051], [7.77, 4.581, 5.728], [6.352, 8.117, 6.222], [4.83, 7.526, 6.078], [7.747, 5.244, 10.213], [5.148, 9.832, 10.468], [7.426, 1.6, 14.581], [3.028, 2.708, 6.349], [8.917, 8.82, 9.062], [9.069, 5.633, 9.391], [8.655, 2.882, 7.245], [9.457, 2.068, 9.863], [4.641, 6.011, 10.676], [10.065, 1.441, 12.524], [2.705, 2.026, 10.637], [9.794, 2.621, 11.396], [7.491, 9.409, 8.605], [9.236, 10.458, 5.519], [0.541, 7.594, 8.036], [0.966, 7.132, 14.054], [6.641, 9.567, 5.49], [3.904, 3.24, 8.697], [10.012, 4.357, 9.067], [6.69, 9.659, 9.966], [6.643, 8.289, 7.805], [3.733, 7.021, 9.871], [0.536, 1.644, 13.829], [8.381, 7.684, 16.989], [7.672, 0.173, 7.596], [2.225, 6.836, 10.518], [0.144, 10.117, 7.804], [0.609, 8.67, 5.635], [5.844, 3.1, 6.934], [0.024, 8.908, 8.884], [0.727, 7.261, 6.436], [7.322, 1.73, 5.41], [0.788, 7.383, 10.935], [1.991, 2.083, 13.204], [2.206, 10.038, 16.999], [1.306, 0.767, 5.878], [0.179, 10.134, 6.173], [4.843, 7.649, 15.27], [0.671, 2.4, 7.851], [4.208, 6.451, 14.296], [3.73, 6.478, 6.702], [7.495, 7.1, 5.676], [4.804, 0.77, 9.745], [7.357, 3.101, 6.316], [6.123, 6.881, 15.929], [4.182, 5.185, 16.733], [7.317, 7.035, 24.162], [8.771, 5.081, 19.327], [1.794, 7.217, 18.273], [8.465, 1.786, 24.59], [5.065, 1.843, 20.718], [8.791, 3.537, 22.777], [7.661, 0.319, 19.89], [10.163, 3.53, 19.037], [3.214, 5.282, 24.587], [0.817, 3.533, 22.584], [0.778, 8.785, 24.542], [3.295, 8.837, 18.209], [6.212, 4.931, 16.652], [8.466, 8.784, 24.59], [6.046, 3.729, 20.474], [6.066, 3.538, 22.577], [1.063, 3.529, 20.446], [5.758, 10.399, 20.291], [10.498, 6.931, 17.066], [7.317, 3.536, 24.163], [3.22, 8.789, 24.586], [6.024, 8.787, 24.531], [4.656, 8.788, 23.056], [4.118, 0.049, 19.063], [9.908, 8.786, 23.068], [3.22, 1.786, 24.586], [6.158, 8.995, 18.662], [3.536, 3.536, 22.769], [7.751, 5.213, 15.228], [4.507, 1.757, 17.049], [10.463, 8.932, 16.667], [3.541, 7.036, 22.777], [10.117, 10.428, 18.973], [4.656, 1.788, 23.056], [7.32, 0.034, 24.163], [0.776, 1.787, 24.544], [9.908, 1.787, 23.069], [2.07, 3.534, 24.167], [9.026, 1.68, 19.006], [1.443, 5.345, 16.756], [8.789, 7.039, 22.772], [6.02, 5.287, 24.534], [2.07, 7.036, 24.167], [6.067, 7.034, 22.575], [0.819, 7.039, 22.583], [4.867, 5.374, 20.989], [3.54, 0.038, 22.77], [3.927, 8.114, 16.487], [4.974, 8.716, 21.005], [2.075, 0.035, 24.168], [7.71, 3.154, 19.537], [0.899, 7.17, 20.366], [2.143, 3.425, 18.401], [10.256, 8.769, 21.024], [4.272, 6.964, 18.995], [0.772, 5.29, 24.535], [7.734, 7.879, 20.166], [8.462, 5.288, 24.586], [4.654, 5.285, 23.058], [3.671, 2.068, 18.857], [6.024, 1.789, 24.53], [5.231, 3.812, 14.918], [10.126, 5.232, 20.943], [2.999, 5.414, 18.331], [2.056, 5.34, 20.216], [8.793, 0.036, 22.777], [0.818, 0.035, 22.587], [6.068, 0.035, 22.577], [0.885, 10.46, 20.501], [9.904, 5.289, 23.062], [4.66, 4.757, 11.489], [4.831, 0.702, 14.452], [1.771, 5.709, 14.089], [5.976, 4.151, 11.922], [9.868, 6.932, 19.035], [6.0, 1.673, 15.681], [4.621, 3.832, 19.024], [0.736, 0.36, 14.816], [6.902, 3.064, 16.915], [3.315, 4.098, 12.235], [7.369, 5.333, 20.831], [6.865, 5.658, 18.45], [9.461, 5.069, 17.255], [8.241, 9.161, 18.344], [2.428, 3.23, 15.589], [8.298, 8.595, 13.946], [5.111, 9.962, 13.492], [0.589, 7.478, 12.538], [5.498, 8.727, 14.322], [10.489, 2.912, 14.729], [3.424, 4.607, 14.61], [0.43, 3.553, 16.66], [10.094, 1.774, 20.882], [2.132, 1.704, 20.285], [7.927, 6.958, 14.518], [2.118, 8.914, 20.06], [1.671, 8.39, 14.821], [6.016, 6.958, 20.181]]}, "structure_after_r2SCAN": {"cell_angstrom": [10.5, 10.5, 30.0], "elements": "O O O O Si O Si O O O O O Si O O Si Si Si O Si Si O O O Si O Si O O Si O O O Si O O O O O Si Si O O Si O O O O O Si Si O O O O O O Si Si O Si O O O Si Si O O Si O O Si O O Hf Hf O O O O O O O O O Hf Hf O Hf O Hf Hf Hf Hf O O Hf O Hf O O O O O O O O Hf Hf O Hf Hf Hf O O O Hf O O O O O O Hf O Hf O O O O O O Hf Hf O O O Hf O O O O Hf Hf Be O O O O U O O O O O O O U O O Be O O O U U O O U O O U", "tags": "1011000011011110101110010000111011011111000100010111010000001110010100101121121211222112121112222122121112122222112222212112111112122121111222121111111111111111111111111111", "positions_angstrom": [[4.202, 8.577, 9.929], [8.443, 6.073, 7.951], [10.038, 1.738, 17.011], [5.049, 9.939, 12.027], [9.724, 2.888, 8.433], [2.887, 0.908, 8.137], [4.263, 3.494, 7.105], [10.034, 6.24, 5.941], [0.705, 8.896, 10.33], [7.791, 6.014, 12.54], [4.219, 4.968, 6.438], [9.969, 6.559, 10.324], [3.609, 1.732, 9.324], [7.812, 0.245, 17.231], [9.991, 6.532, 14.84], [7.697, 0.242, 5.962], [0.945, 9.502, 15.755], [8.454, 5.959, 6.318], [8.553, 3.498, 11.96], [2.143, 2.883, 11.799], [7.434, 4.652, 11.662], [3.634, 6.554, 8.3], [2.22, 6.694, 6.135], [0.657, 3.437, 11.45], [1.938, 1.7, 7.051], [7.77, 4.581, 5.728], [6.352, 8.117, 6.222], [4.83, 7.526, 6.078], [7.713, 5.14, 10.144], [5.147, 9.817, 10.458], [7.541, 1.452, 14.537], [3.028, 2.708, 6.349], [8.916, 8.824, 9.078], [9.047, 5.61, 9.37], [8.655, 2.882, 7.245], [9.415, 2.057, 9.841], [4.599, 6.008, 10.709], [9.996, 1.338, 12.422], [2.65, 1.982, 10.594], [9.738, 2.586, 11.363], [7.491, 9.409, 8.605], [9.236, 10.458, 5.519], [0.541, 7.594, 8.036], [0.842, 6.93, 13.994], [6.641, 9.567, 5.49], [3.904, 3.24, 8.697], [10.012, 4.357, 9.067], [6.688, 9.662, 9.968], [6.643, 8.289, 7.805], [3.714, 7.011, 9.861], [0.46, 1.487, 13.717], [8.211, 7.561, 16.877], [7.672, 0.173, 7.596], [2.198, 6.802, 10.489], [0.144, 10.117, 7.804], [0.609, 8.67, 5.635], [5.844, 3.1, 6.934], [0.024, 8.908, 8.884], [0.727, 7.261, 6.436], [7.322, 1.73, 5.41], [0.764, 7.351, 10.895], [1.932, 1.97, 13.159], [1.982, 9.918, 16.938], [1.306, 0.767, 5.878], [0.179, 10.134, 6.173], [4.798, 7.482, 15.187], [0.671, 2.4, 7.851], [4.152, 6.237, 14.28], [3.73, 6.478, 6.702], [7.495, 7.1, 5.676], [4.791, 0.773, 9.783], [7.357, 3.101, 6.316], [6.011, 6.786, 15.997], [4.056, 5.023, 16.593], [7.122, 6.893, 23.975], [8.61, 4.944, 19.139], [1.642, 7.09, 18.098], [8.27, 1.643, 24.403], [4.908, 1.697, 20.523], [8.596, 3.394, 22.59], [7.513, 0.224, 19.731], [9.982, 3.39, 18.815], [3.02, 5.139, 24.4], [0.622, 3.39, 22.397], [0.583, 8.642, 24.355], [3.142, 8.688, 18.045], [6.137, 4.78, 16.457], [8.272, 8.641, 24.403], [5.868, 3.588, 20.295], [5.871, 3.395, 22.39], [0.875, 3.354, 20.26], [5.621, 10.259, 20.118], [10.37, 6.794, 16.892], [7.123, 3.393, 23.976], [3.026, 8.646, 24.399], [5.83, 8.644, 24.344], [4.462, 8.645, 22.87], [3.954, -0.138, 18.934], [9.714, 8.643, 22.881], [3.025, 1.643, 24.399], [6.104, 8.915, 18.433], [3.342, 3.393, 22.582], [7.494, 5.153, 14.955], [4.635, 1.582, 17.058], [10.196, 8.847, 16.588], [3.346, 6.894, 22.59], [9.908, 10.307, 18.807], [4.462, 1.645, 22.869], [7.125, -0.108, 23.976], [0.581, 1.644, 24.358], [9.713, 1.644, 22.882], [1.875, 3.392, 23.98], [8.797, 1.57, 18.781], [1.306, 5.198, 16.656], [8.595, 6.896, 22.585], [5.825, 5.144, 24.347], [1.875, 6.893, 23.98], [5.872, 6.892, 22.388], [0.624, 6.896, 22.396], [4.68, 5.261, 20.796], [3.345, -0.104, 22.583], [3.855, 8.167, 16.263], [4.812, 8.57, 20.803], [1.88, -0.108, 23.981], [7.568, 3.035, 19.468], [0.723, 7.051, 20.186], [1.968, 3.234, 18.248], [10.065, 8.634, 20.838], [4.12, 6.844, 18.77], [0.578, 5.147, 24.348], [7.51, 7.821, 20.091], [8.268, 5.146, 24.399], [4.459, 5.142, 22.872], [3.528, 1.886, 18.679], [5.829, 1.646, 24.343], [5.148, 3.545, 14.897], [9.932, 5.074, 20.75], [2.877, 5.252, 18.206], [1.857, 5.189, 20.035], [8.598, -0.107, 22.59], [0.624, -0.108, 22.4], [5.873, -0.108, 22.39], [0.704, 10.332, 20.327], [9.709, 5.146, 22.875], [4.642, 4.744, 11.485], [5.079, 0.292, 14.573], [1.686, 5.531, 14.035], [5.955, 4.158, 11.958], [9.68, 6.838, 18.863], [6.163, 1.468, 15.688], [4.404, 3.692, 18.896], [0.624, 0.172, 14.673], [7.037, 3.011, 16.838], [3.287, 3.99, 12.23], [7.195, 5.219, 20.694], [6.702, 5.472, 18.33], [9.303, 4.984, 17.087], [8.158, 9.026, 18.175], [2.298, 3.07, 15.572], [8.318, 8.593, 13.943], [5.28, 9.719, 13.449], [0.588, 7.419, 12.511], [5.606, 8.323, 14.088], [10.405, 2.749, 14.64], [3.348, 4.397, 14.532], [0.312, 3.403, 16.547], [9.918, 1.654, 20.684], [1.961, 1.535, 20.131], [7.747, 6.958, 14.345], [1.929, 8.776, 19.904], [1.459, 8.13, 14.936], [5.875, 6.807, 20.041]]}, "run_times": ["melt and quench of 2 cells with the learned potential PET-MAD, 64 runs (172 atoms): 2,895 to 4,950 s each on 4 vCPUs (AMD EPYC, Intel Xeon).", "r²SCAN relaxation, 128 runs (172 atoms): 465 to 4,455 s each on 16 vCPUs (AMD EPYC, Intel Xeon).", "HSE06 single point, 4 runs (172 atoms): 569 to 924 s each on 16 vCPUs (AMD EPYC)."]}